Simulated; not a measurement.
{"formula": "Sr2ZnS3", "space_group": "Pnma", "property": "point defect", "of": {"defect": "Sr on Zn's site"}, "method": {"name": "r²SCAN supercell at one k-point, searched from several starting structures in PBEsol, corrected for its size, and set against HSE06's band edges", "program": "VASP 6.6.1, with our DFT code for the band edges and the permittivity, and pydefect 0.10.1 for the correction", "known_error": "This sort of defect wasn't checked systematically, but donors' levels deeper than 0.1 eV were 0.4 eV from measured ones on average, and anion vacancies' 0.6 eV, and localised holes were up to 0.8 eV too deep; formation energies were 0.5 eV off for Schottky and Frenkel pairs, nearly all in halides, and a like calculation of neutral oxygen vacancies was 0.8 eV off."}, "notes": ["Charges from +2 to −2 were calculated, in a supercell of 96 atoms whose images lie 11.8 Å apart. There, at one mean-value k-point, away from Γ, VASP relaxed 17 defect structures with PBEsol, and then, with r²SCAN, the best at each charge that the defect held. A relaxation stops, often at its first step in the second functional, once it is predicted to gain under 4 meV more in the first or 8 meV in the second, and that gain is counted. One that runs out of steps may have up to 50 meV left. The size correction (after Kumagai and Oba) uses a static permittivity of 11.5 to 12.2 by axis.", "An electron that might trap itself beside it wasn't sought. Only the nearest neighbours are listed, so longer bonds may be left out. HSE06 often makes so wide a gap too narrow, by a few tenths of an eV or, in the widest, by over 2 eV, so levels may lie further from one edge or both than is given, and one just inside the true gap may be missed. The edges' error also passes into the formation energies of charged states, and of those with a shallow or localised carrier.", "The remaining notes are on the crystal's structure and ground state.", "The gap in r²SCAN is typically 20 to 30% too narrow, by our tests."], "caution": "Some of these results are doubtful; see the notes after them.", "values": {"host_band_gap_eV": 3.38, "stable_charges": [1, 0], "transition_levels": [{"charges": "+1/0", "above_valence_band_eV": 0.33, "below_conduction_band_eV": 3.05, "kind": "hole localised at the defect"}], "formation_energy_with_fermi_level_at_valence_band_top_eV": {"+2": 2.51, "+1": 1.83, "0": 2.16}, "formation_energy_with_fermi_level_in_mid_gap_eV": 2.16, "growth_for_these_energies": {"favours_the_defect": "most", "chemical_potentials_from_elements_at_0_K_eV": {"Sr": -2.96, "Zn": 0.0}, "in_equilibrium_with": ["the phases into which the crystal would decompose, in its place", "solid SrS from the Materials Project", "solid ZnS from the Materials Project"]}, "unpaired_electrons": {"+1": 1, "0": 0}, "capture_of_a_carrier": {"charge_before": 1, "captures": "electron", "zero_phonon_line_eV": 3.05, "relaxation_energy_eV": 0.95, "mean_phonon_energy_meV": 26, "huang_rhys_factor": 36.4, "classical_barrier_to_nonradiative_capture_eV": 1.16, "emission_peak_if_radiative_eV": 2.1, "emission_width_at_300_K_eV": 0.54}}, "structure": {"cell": {"a": 8.481, "b": 4.072, "c": 16.438}, "sites": [["Sr", "4c", 0.0804, 0.25, 0.2149], ["Sr", "4c", 0.2424, 0.25, 0.9579], ["Zn", "4c", 0.128, 0.25, 0.6338], ["S", "4c", 0.0061, 0.25, 0.4006], ["S", "4c", 0.1812, 0.25, 0.7737], ["S", "4c", 0.3737, 0.25, 0.5719]], "relaxed_in": "r²SCAN", "starting_structure": "a calculated one from the Materials Project"}, "ground_state": {"method": "r²SCAN", "program": "our DFT code", "energy_above_hull_meV_per_atom": 36, "magnetic_order": "none"}, "notes_on_the_results": {"notes": ["Aligned by the mean electrostatic potential, HSE06's valence-band top lies 0.43 eV below r²SCAN's, and its conduction-band bottom 0.16 eV above r²SCAN's, whose gap is 2.79 eV with the supercell's settings. Unless it is said below, a deep level stays put while those edges move, so its depth changes by that edge's shift.", "At the level (+1/0) the hole is localised on a pair of S that were 3.67 Å apart. Its energy is taken from the orbital that it empties, in the distorted cell with that orbital filled, since r²SCAN would spread it out, and moves with the valence-band top from r²SCAN to HSE06.", "At a charge of 0, it has 4 S at 2.69 to 2.78 Å, where Zn had 4 S at 2.32 to 2.40 Å, and lies 0.4 Å off the site. At a charge of +1 the defect has the localised hole. It is shared by two S, which close from 3.67 to 2.97 Å and hold 40% and 36% of its orbital.", "At a charge of +2 it or the atoms near it can rearrange, but the best such structure that was found misses being stable by 0.68 eV where it comes nearest: it has 6 S at 2.62 to 3.08 Å and 1 Sr at 3.06 Å, where Zn had 4 S at 2.32 to 2.40 Å, and lies 1.2 Å off the site, and 2 S atoms have moved 0.7 to 0.8 Å towards the defect's site, and two S have formed a bond of 2.16 Å.", "These energies put the crystal 36 meV per atom above its competing phases of other formulas, so it is taken as level with them, which narrows the chemical potentials' range or fixes them.", "At a charge of +1 the defect can capture an electron from the conduction-band bottom, which frees 3.05 eV. The atoms then move, by 6.5 amu^½ Å in mass-weighted distance, and give 0.95 eV to phonons, so the emission peaks at 2.10 eV. Of that relaxation, 0.17 eV is the correction for the cell's size, mostly for the ions' polarisation beyond it. The motion and its forces are only those within the cell. By the forces that set off that motion, the phonons' mean energy is 26 meV, and so the Huang–Rhys factor is 36. That makes the band 0.37 eV wide at half its height in the cold, and 0.54 eV at 300 K. The two states' parabolas cross 1.2 eV up, which is the classical barrier to capture without light. Any error in HSE06's gap passes into these energies. Stiff modes rule the phonons' mean energy, so the Huang–Rhys factor is a lower bound. In our tests in GaN, this method's emission peaks were 0.15 to 0.9 eV too low.", "The supercell's shape and volume were held, and the strain around this Sr reaches its images, so the formation energies may be too high or too low."]}, "run_times": {"this_property": ["Our DFT code, r²SCAN single point (24 atoms, 16 k-points): 11 s on 4 vCPUs (AMD EPYC 9R45).", "Our DFT code, HSE06 single point (24 atoms, 24 k-points): 1.8 min on 32 vCPUs (AMD EPYC).", "Our DFT code, r²SCAN single point with band energies (24 atoms, 32 k-points, bands at 4 k-points): 33 s on 4 vCPUs (AMD EPYC).", "Our DFT code, r²SCAN DFPT Γ-point phonons, permittivity and Born charges with their ground state (24 atoms, 30 k-points, further k-points of its own for the field's response): 2.3 min on 16 vCPUs (AMD EPYC).", "pydefect, finite-size charge corrections, 20 runs: 2 to 10 s each on 4 vCPUs (Intel Xeon), summing to 64 s.", "Its runs, timed or not, include those on the perfect crystal, and any on an element, but not those behind its hull of competing phases."]}}